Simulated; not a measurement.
{"formula": "MoO3", "space_group": "Cmcm", "property": "quasiparticle band gap", "method": {"name": "G₀W₀ from r²SCAN, without phonons or spin–orbit coupling, but for the values that name the coupling", "program": "dft", "known_error": "In our tests on 47 oxides of early transition metals, G₀W₀ from r²SCAN was nearly always too wide: by 0.3 eV on average against ten band gaps, and by 1.2 against 37 edges of absorption. With Ti, V or Cr that is probably partly because our basis is incomplete."}, "notes": ["For the gap with spin–orbit coupling, each band edge is moved as the coupling moves it in r²SCAN.", "Excitons absorb light below this gap: by some tens of meV in a covalent semiconductor, by up to several tenths of an eV in an oxide, and by 1 to 4 eV where molecular ions or separate groups, such as NO₂⁻ or VO₄³⁻, hold them.", "The DFT code gives the quasiparticle levels, and our own scripts extrapolate them in plane waves and k-points and interpolate them onto a denser mesh of k-points.", "Coordinates of k are in the reciprocal axes of the conventional cell.", "The remaining notes are on the crystal's structure and ground state.", "A crystal with this formula and space group has been made, but this one began from another, predicted structure, and needn't have the same arrangement of atoms."], "caution": "The crystal's structure or ground state is in some doubt; see the notes after the results.", "values": {"band_gap_eV": 3.05, "gap_type": "indirect", "valence_top_at": "zone-boundary point k = (0, 1, 0)", "conduction_bottom_at": "Γ", "least_direct_gap_eV": 3.15, "least_direct_gap_at": "zone-boundary point k = (0.5, 0.5, 0)", "numerical_error_eV": 0.06, "quasiparticle_weight_at_valence_top": 0.72, "quasiparticle_weight_at_conduction_bottom": 0.77, "gap_between_the_same_states_in_r²SCAN_eV": 1.87, "gap_between_the_same_states_with_bare_exchange_eV": 11.4, "band_gap_with_spin_orbit_eV": 3.03, "least_direct_gap_with_spin_orbit_eV": 3.15}, "measured": ["Measured on MoO3 (Pnma): band gap 2.9 eV (crystalline).", "Measured on MoO3 (Pnma): band gap 2.9 eV.", "Measured on MoO3 (orthorhombic alpha-MoO3, Pnma): band gap 3.2 eV.", "Measured on MoO3 (orthorhombic alpha-MoO3, Pnma): smallest direct gap 3.2 eV (nanostructure, diffuse reflectance spectroscopy)."], "structure": {"cell": {"a": 5.577, "b": 5.627, "c": 7.285}, "sites": [["Mo", "4c", 0, 0.0843, 0.25], ["O", "4a", 0, 0, 0], ["O", "8g", 0.2414, 0.2761, 0.25]], "relaxed_in": "r²SCAN", "starting_structure": "a guess, made by putting other elements into another crystal's structure, and relaxing or resizing it with learned potentials"}, "ground_state": {"method": "r²SCAN", "program": "dft", "energy_above_hull_meV_per_atom": 5, "band_gap_eV": 1.87, "magnetic_order": "none"}, "notes_on_the_results": {"notes": ["On 64 k-points, with the screening and the empty bands cut off at 100 eV, G₀W₀'s gap is an unconverged 2.91 eV. Extrapolating the mesh, from 32 and 64 points, changes that by 0.00 eV. Extrapolating the basis, by runs with harder PAW files and cutoffs of up to 400 eV on a coarser mesh, and by a remainder that is fitted to higher cutoffs in small cells, changes it by +0.14 eV. The numerical error is about ±0.06 eV, mostly from the basis.", "Spin–orbit coupling changes r²SCAN's gap by under 0.02 eV.", "The remaining notes are on the crystal's structure and ground state.", "The crystal lies 5 meV per atom above another structure of this formula, one built by analogy with a form of WO₃, in space group P-1."]}, "run_times": {"this_property": ["G₀W₀@r²SCAN quasiparticle energies with their ground state, 5 runs (8 atoms): from 6 s (4 k-points, 292 bands, 100 eV screening cutoff) to 25 s (64 k-points, 292 bands, 100 eV screening cutoff) on 4 vCPUs (AMD EPYC), summing to 77 s.", "G₀W₀@r²SCAN quasiparticle energies with their ground state (8 atoms, 4 k-points, 2,109 bands, 400 eV screening cutoff): 25 s on 16 vCPUs (AMD EPYC).", "r²SCAN single point with band energies (8 atoms, 72 k-points, bands at 14 k-points): 5 s on 4 vCPUs (AMD EPYC).", "r²SCAN+SOC single point with band energies (8 atoms, 72 k-points, with a search for the band edges over many further k-points): 10 s on 16 vCPUs (AMD EPYC).", "Together these used 15 vCPU-minutes."]}}